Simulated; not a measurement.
{"formula": "Zn4OF6", "space_group": "P4_2/nmc", "property": "Seebeck coefficient against doping and temperature", "of": {"carriers": "electrons"}, "method": {"name": "Boltzmann equation at a constant relaxation time, on r²SCAN's bands with spin–orbit coupling", "program": "The DFT code and BoltzTraP2 26.3.1", "known_error": "In our only tests with gaps over 1 eV in r²SCAN, on three oxides and TiCoSb, whose gaps reach 2.2 eV, it fell short of all 14 measured coefficients, typically by a third."}, "notes": ["BoltzTraP2 interpolated the bands from 97 k-points that symmetry leaves distinct, and misses further points near the edges by about 1 meV.", "Each mass is that of one parabolic band with as many electrons and the same conductivity or Seebeck coefficient.", "The values without an axis are for grains of all orientations side by side.", "While one sign of carrier conducts, the coefficient depends on how the relaxation time changes with energy, and not on its length. The second set of values has scattering in proportion to the density of states, which in doped crystals missed measurements by more, nearly always falling short, and sometimes had the wrong sign.", "The highest power factor is sought among the dopings of 10¹⁷ to 10²¹ per cm³ that give the coefficient the carriers' own sign, and leave the Fermi level within 0.5 eV of the gap.", "Doping only moves the Fermi level in the static crystal's bands, which is crude at 10²¹ per cm³. Phonon drag and polarons are left out, and whether the crystal can be so doped or so heated isn't calculated.", "The remaining notes are on the crystal's structure and ground state.", "The gap of a halide in r²SCAN is typically 25 to 35% too narrow, by our tests."], "caution": "Some of these results are doubtful; see the notes after them.", "values": {"net_doping_per_cm3": [1e+18, 1e+19, 1e+20, 1e+21], "seebeck_coefficient_microvolt_per_K": {"300 K": [-376, -188, -56, null], "600 K": [-466, -272, -105, null], "900 K": [-519, -323, -144, null]}, "seebeck_coefficient_with_scattering_by_density_of_states_microvolt_per_K": {"300 K": [-327, -147, -36, null], "600 K": [-418, -226, -72, null], "900 K": [-470, -275, -104, null]}, "seebeck_coefficient_by_axis_microvolt_per_K": {"a": {"300 K": [-376, -188, -56, null], "600 K": [-466, -272, -105, null], "900 K": [-520, -323, -144, null]}, "c": {"300 K": [-376, -188, -56, null], "600 K": [-466, -272, -105, null], "900 K": [-519, -323, -144, null]}}, "conductivity_over_relaxation_time_1e18_per_ohm_m_s": {"300 K": [0.069, 0.69, 6.6, null], "600 K": [0.068, 0.67, 6.5, null], "900 K": [0.066, 0.66, 6.4, null]}, "conductivity_over_relaxation_time_by_axis_1e18_per_ohm_m_s": {"a": {"300 K": [0.07, 0.7, 6.7, null], "600 K": [0.069, 0.69, 6.7, null], "900 K": [0.067, 0.67, 6.5, null]}, "c": {"300 K": [0.067, 0.66, 6.4, null], "600 K": [0.065, 0.65, 6.3, null], "900 K": [0.064, 0.64, 6.2, null]}}, "fermi_level_above_the_conduction_band_bottom_eV": {"300 K": [-0.05, 0.02, 0.19, null], "600 K": [-0.15, -0.02, 0.18, null], "900 K": [-0.27, -0.09, 0.16, null]}, "conductivity_mass_in_electron_masses": {"300 K": [0.41, 0.41, 0.43, null], "600 K": [0.42, 0.42, 0.43, null], "900 K": [0.43, 0.43, 0.44, null]}, "seebeck_mass_in_electron_masses": {"300 K": [0.4, 0.4, 0.41, null], "600 K": [0.4, 0.41, 0.41, null], "900 K": [0.41, 0.41, 0.41, null]}, "highest_power_factor_over_relaxation_time_1e10_W_per_m_K2_s": {"300 K": 2.6, "600 K": 7.4, "900 K": 13}, "doping_at_that_power_factor_per_cm3": {"300 K": 2e+19, "600 K": 6e+19, "900 K": 1e+20}, "seebeck_coefficient_at_that_power_factor_microvolt_per_K": {"300 K": -129, "600 K": -133, "900 K": -134}, "gap_of_these_bands_eV": 3.56}, "structure": {"origin_choice": 2, "cell": {"a": 6.864, "c": 5.067}, "sites": [["Zn", "8g", 0.25, 0.5067, 0.0523], ["O", "2a", 0.75, 0.25, 0.75], ["F", "4d", 0.25, 0.25, 0.3989], ["F", "8f", 0.5427, 0.4573, 0.25]], "relaxed_in": "r²SCAN", "starting_structure": "a guess, made by putting other elements into another crystal's structure, and relaxing or resizing it with learned potentials"}, "ground_state": {"method": "r²SCAN", "program": "dft", "energy_above_hull_meV_per_atom": 41, "magnetic_order": "none"}, "notes_on_the_results": {"notes": ["The bands have a gap of 3.56 eV, against a gap of 3.56 eV without spin–orbit coupling.", "Within 0.3 eV of their bottom, the conduction bands have minima at Γ (one valley).", "A null Seebeck coefficient at one doping is where the Fermi level would lie over 0.5 eV beyond the gap, which wasn't calculated.", "The remaining notes are on the crystal's structure and ground state.", "Learned potentials relaxed some other structures of this formula and put them higher, and DFT didn't calculate them, so one may still be lower."]}, "run_times": {"this_property": ["r²SCAN+SOC single point with band energies, 3 runs (22 atoms, 48 k-points): from 23 s (bands at 19 k-points) to 60 s (bands at 87 k-points) on 16 vCPUs (Intel Xeon), summing to 1.8 min.", "BoltzTraP2, band interpolation and Boltzmann transport (22 atoms, 11 bands, 97 irreducible k-points): 5 s on 4 vCPUs (AMD EPYC).", "BoltzTraP2, band interpolation and search for valleys (22 atoms, 11 bands, 97 irreducible k-points): 2 s on 4 vCPUs (AMD EPYC).", "Together these used 30 vCPU-minutes."]}}